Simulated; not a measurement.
{"material": "amorphous SiO₂/largely crystalline HfO₂ with an oxide layer of La", "family": "dipole layers between amorphous silica and largely crystalline hafnia", "design": {"dopant": "La", "codopant": null, "share": 50}, "added_cations_1e14_per_cm2": {"La": 7.26}, "method": "Learned potentials made this structure. NEP89 quenched the two films, and PET-MAD relaxed them, and then, with every mass set to 25 u, melted the middle of the stack at 5000 K, held it at 3200 K for 4.5 ps, cooled it to 1400 K in 9 ps and then to 100 K, and relaxed it. r²SCAN at 500 eV (PAW, Γ point, dipole correction) then relaxed it for up to 12 steps, towards 0.12 eV/Å. Atoms tagged 0 stayed where the potentials put them, and those tagged 2 moved as one body. The undoped stacks' and crystalline oxides' values were calculated beforehand in the DFT code, with the same PAW files. A threshold shift is the vacuum step of a blank, which is the same stack with a layer of HfO₂, less this stack's.", "check_against_measurements": "This method missed its check: for six elements, differences between mean shifts were 0.32 V off, where 0.25 was allowed and predicting no change gives 0.44. That supports a large change's direction, and not its size. The other quantities are unchecked.", "limits": "There is no silicon channel, gate metal or fixed charge, and the layer was put at the interface by hand. The potentials have no explicit long-range electrostatics. PET-MAD's energies favour large dipoles more than r²SCAN's do, so it probably exaggerates differences between layers. The slab's free faces can set its gap. The melt's height is fixed by an assumed volume for each oxide, which the added thickness mostly repeats.", "note": "This is one small glass. Its step scatters from glass to glass by 0.6 to 1.2 V, depending on the layer, so only the mean of many is a prediction. A state's shares are as the DFT code divides it among the atoms, and another division would give other shares.", "zero_of_the_shifts": "The blank only adds HfO₂ to HfO₂, which should shift nothing, yet its vacuum step lies 0.26 ± 0.05 V from that of the stack with no layer, for an unknown cause. So the zero of these shifts is unsure by about that much, and those from the blank were mostly more negative than the measured ones.", "threshold_shift_of_all_cells_V": {"mean": -0.573, "standard_error": 0.06, "cells": 127, "mean_from_the_stack_with_no_layer": -0.309}, "r2SCAN": {"vacuum_step_hafnia_less_silica_eV": -0.59, "slab_gap_eV": 4.226, "highest_filled_state_shares": {"O": 0.95, "Si": 0.0, "Hf": 0.04, "La": 0.0}, "lowest_empty_state_shares": {"O": 0.41, "Si": 0.0, "Hf": 0.42, "La": 0.17}, "threshold_shift_V": -0.825, "largest_force_left_eV_per_angstrom": 0.104, "dopants": {"La": {"effective_coordination_number": 5.66, "oxygen_bond_angstrom": 2.43, "share_of_its_oxygens_on_Si": 0.34, "share_of_its_oxygens_on_Hf": 0.69}}, "Si_O_Si_bridges": 42, "oxygens_on_one_Si": 12, "O_O_bonds": 0}, "structure_from_the_learned_potentials": {"cell_angstrom": [10.5, 10.5, 29.0], "elements": "O O O O O Si Si O Si Si Si O Si Si O O O Si O Si Si O O Si Si Si O O O O O Si O O O O O O O O Si O O O Si O O O O O O O O Si O O O Si Si O Si Si Si O Si O Si O O O O O Hf O O O Hf O Hf O O O O O O O Hf O O O Hf Hf O O O O Hf O O O O O O Hf Hf O Hf O Hf O O Hf O O Hf Hf O O Hf O Hf O Hf O Hf O Hf O O Hf O Hf O O Hf O O O O O O O Hf Hf La O La O La O La La La O O O O O La O O O O La", "tags": "10101100000011110010110100110001001100111010000101011100101101001011011021122222121211221221222121211111111222211122211221121112221212122121121111111111111111111111", "positions_angstrom": [[6.855, 9.362, 16.065], [6.463, 9.793, 5.045], [0.771, 8.135, 13.713], [7.145, 3.904, 5.426], [8.381, 3.084, 12.358], [9.217, 0.802, 8.767], [5.062, 9.721, 5.883], [4.737, 3.018, 5.969], [2.286, 0.317, 5.962], [1.471, 7.931, 7.231], [6.609, 5.971, 8.318], [3.157, 4.156, 7.699], [1.161, 6.891, 14.68], [7.483, 7.289, 12.571], [8.571, 8.329, 11.876], [3.472, 2.014, 12.411], [5.326, 6.929, 7.943], [5.747, 4.28, 6.16], [2.456, 5.707, 9.765], [3.699, 2.698, 7.158], [9.179, 9.734, 11.333], [6.417, 3.924, 10.873], [3.79, 0.089, 5.326], [7.752, 1.635, 12.915], [8.681, 3.822, 5.994], [6.807, 9.943, 8.312], [9.44, 9.978, 9.712], [4.09, 7.758, 10.122], [4.597, 8.189, 5.773], [6.177, 4.528, 7.711], [0.676, 4.201, 8.338], [1.423, 8.877, 12.441], [8.748, 3.639, 7.613], [8.982, 10.395, 5.106], [1.658, 7.534, 16.085], [6.602, 6.432, 9.867], [1.889, 9.407, 6.674], [8.011, 6.479, 7.597], [9.838, 2.126, 9.517], [7.561, 0.848, 8.702], [2.184, 4.277, 9.019], [4.516, 2.015, 8.377], [6.155, 1.512, 12.804], [9.978, 0.842, 7.322], [9.97, 1.032, 5.706], [5.452, 10.163, 7.422], [8.366, 7.775, 5.283], [1.82, 7.717, 11.391], [2.732, 6.909, 6.979], [1.573, 8.038, 8.868], [0.962, 0.732, 5.098], [7.316, 7.455, 14.205], [2.307, 0.136, 15.712], [2.511, 7.304, 9.995], [9.45, 2.54, 5.347], [2.49, 1.681, 6.836], [7.909, 5.752, 12.248], [7.912, 9.303, 5.624], [5.705, 7.754, 10.315], [6.387, 9.109, 9.647], [9.066, 6.73, 6.338], [7.879, 4.326, 11.401], [4.341, 6.862, 6.634], [4.889, 5.607, 5.729], [6.29, 8.025, 15.407], [9.337, 5.275, 5.656], [9.716, 3.681, 8.916], [6.051, 7.756, 11.911], [0.046, 7.358, 6.668], [2.406, 3.139, 10.146], [9.004, 4.479, 10.152], [7.828, 9.237, 7.258], [9.742, 9.538, 22.415], [9.83, 6.049, 20.317], [9.521, 2.741, 20.173], [0.355, 0.788, 22.136], [7.074, 7.788, 23.506], [5.922, 2.538, 23.945], [4.483, 2.536, 22.426], [3.114, 9.529, 23.888], [6.868, 8.577, 19.011], [0.67, 6.038, 23.951], [2.052, 5.714, 19.431], [5.923, 6.041, 23.945], [1.908, 0.693, 18.394], [7.467, 5.969, 19.178], [7.075, 4.288, 23.511], [3.113, 6.033, 23.899], [1.244, 8.528, 19.159], [0.356, 4.286, 22.139], [9.74, 2.538, 22.418], [2.796, 7.712, 19.829], [3.077, 0.786, 21.94], [5.603, 4.286, 22.13], [3.114, 2.528, 23.904], [8.913, 0.512, 17.711], [9.741, 6.038, 22.414], [4.591, 2.593, 20.348], [0.671, 2.535, 23.955], [0.214, 9.858, 11.878], [4.538, 6.093, 20.316], [1.135, 3.222, 13.542], [8.852, 3.806, 15.338], [3.52, 0.843, 19.545], [8.522, 2.048, 16.201], [10.244, 4.56, 17.665], [0.387, 3.922, 15.244], [5.604, 7.784, 22.12], [4.486, 6.034, 22.425], [3.08, 7.774, 21.94], [8.362, 2.542, 23.883], [8.758, 7.663, 19.592], [3.93, 7.638, 18.164], [1.822, 3.125, 19.661], [1.823, 7.783, 23.525], [1.821, 4.283, 23.531], [8.33, 4.288, 21.926], [7.346, 3.55, 17.515], [5.345, 3.172, 16.757], [8.33, 0.792, 21.926], [7.071, 0.789, 23.509], [9.347, 7.698, 17.755], [8.95, 0.859, 19.711], [8.362, 9.539, 23.876], [0.362, 4.471, 19.479], [3.754, 2.66, 18.004], [6.599, 10.38, 17.809], [3.078, 4.276, 21.947], [0.672, 9.536, 23.952], [4.487, 9.534, 22.417], [8.391, 0.525, 11.851], [1.823, 0.784, 23.527], [2.227, 3.951, 16.056], [0.358, 7.789, 22.131], [5.715, 6.888, 18.762], [5.923, 9.538, 23.939], [8.362, 6.042, 23.878], [4.737, 0.188, 18.129], [8.333, 7.786, 21.924], [9.456, 9.512, 20.26], [4.016, 2.113, 15.437], [5.601, 0.788, 22.124], [2.279, 1.861, 16.701], [3.486, 4.201, 19.584], [8.458, 5.707, 16.653], [2.409, 5.998, 14.136], [0.664, 9.364, 17.205], [4.777, 8.192, 14.888], [3.707, 6.335, 16.203], [4.967, 4.856, 18.159], [3.524, 3.846, 13.816], [7.049, 3.692, 19.851], [4.176, 0.087, 14.284], [5.141, 4.542, 15.355], [10.387, 5.932, 14.974], [3.899, 9.487, 20.317], [8.413, 1.313, 14.359], [6.235, 6.902, 16.648], [1.343, 1.761, 11.836], [0.219, 2.096, 16.241], [6.536, 1.474, 16.453], [7.079, 1.216, 19.426], [2.549, 9.983, 12.677], [4.991, 2.222, 10.53]]}, "structure_after_r2SCAN": {"cell_angstrom": [10.5, 10.5, 29.0], "elements": "O O O O O Si Si O Si Si Si O Si Si O O O Si O Si Si O O Si Si Si O O O O O Si O O O O O O O O Si O O O Si O O O O O O O O Si O O O Si Si O Si Si Si O Si O Si O O O O O Hf O O O Hf O Hf O O O O O O O Hf O O O Hf Hf O O O O Hf O O O O O O Hf Hf O Hf O Hf O O Hf O O Hf Hf O O Hf O Hf O Hf O Hf O Hf O O Hf O Hf O O Hf O O O O O O O Hf Hf La O La O La O La La La O O O O O La O O O O La", "tags": "10101100000011110010110100110001001100111010000101011100101101001011011021122222121211221221222121211111111222211122211221121112221212122121121111111111111111111111", "positions_angstrom": [[7.342, 9.794, 15.718], [6.463, 9.793, 5.045], [1.297, 8.642, 13.703], [7.145, 3.904, 5.426], [8.629, 3.16, 12.204], [9.244, 0.834, 8.763], [5.062, 9.721, 5.883], [4.737, 3.018, 5.969], [2.286, 0.317, 5.962], [1.471, 7.931, 7.231], [6.609, 5.971, 8.318], [3.157, 4.156, 7.699], [1.744, 7.305, 14.513], [7.797, 7.409, 12.437], [8.89, 8.362, 11.662], [3.961, 2.215, 12.234], [5.326, 6.929, 7.943], [5.747, 4.28, 6.16], [2.489, 5.736, 9.72], [3.699, 2.698, 7.158], [9.493, 9.789, 11.204], [6.48, 4.04, 11.029], [3.79, 0.089, 5.326], [8.169, 1.691, 12.815], [8.681, 3.822, 5.994], [6.807, 9.943, 8.312], [9.578, 9.974, 9.578], [4.18, 7.732, 10.163], [4.597, 8.189, 5.773], [6.177, 4.528, 7.711], [0.676, 4.201, 8.338], [1.798, 9.126, 12.253], [8.748, 3.639, 7.613], [8.982, 10.395, 5.106], [2.257, 7.868, 15.939], [6.638, 6.431, 9.858], [1.889, 9.407, 6.674], [8.011, 6.479, 7.597], [9.804, 2.169, 9.507], [7.569, 0.844, 8.731], [2.183, 4.301, 9.001], [4.516, 2.015, 8.377], [6.577, 1.481, 12.798], [9.978, 0.842, 7.322], [9.97, 1.032, 5.706], [5.452, 10.163, 7.422], [8.366, 7.775, 5.283], [1.935, 7.78, 11.37], [2.732, 6.909, 6.979], [1.636, 8.068, 8.86], [0.962, 0.732, 5.098], [7.815, 7.73, 14.037], [2.807, 0.593, 15.335], [2.586, 7.323, 9.973], [9.45, 2.54, 5.347], [2.49, 1.681, 6.836], [8.129, 5.843, 12.203], [7.912, 9.303, 5.624], [5.79, 7.764, 10.341], [6.407, 9.124, 9.639], [9.066, 6.73, 6.338], [8.008, 4.423, 11.381], [4.341, 6.862, 6.634], [4.889, 5.607, 5.729], [6.793, 8.406, 15.171], [9.337, 5.275, 5.656], [9.724, 3.706, 8.901], [6.3, 7.826, 11.886], [0.046, 7.358, 6.668], [2.374, 3.154, 10.091], [9.0, 4.59, 10.05], [7.828, 9.237, 7.258], [10.49, 10.028, 22.029], [10.575, 6.526, 19.923], [10.233, 3.224, 19.77], [1.103, 1.278, 21.749], [7.822, 8.277, 23.12], [6.67, 3.028, 23.559], [5.231, 3.026, 22.039], [3.862, 10.019, 23.502], [7.57, 9.063, 18.677], [1.418, 6.528, 23.565], [2.779, 6.165, 18.972], [6.671, 6.531, 23.559], [2.581, 1.125, 18.046], [8.181, 6.454, 18.824], [7.823, 4.778, 23.125], [3.861, 6.522, 23.513], [1.885, 8.931, 18.802], [1.104, 4.776, 21.752], [10.488, 3.028, 22.032], [3.478, 8.196, 19.46], [3.825, 1.276, 21.554], [6.351, 4.776, 21.743], [3.862, 3.018, 23.518], [9.576, 0.917, 17.365], [10.489, 6.528, 22.028], [5.328, 3.064, 19.978], [1.419, 3.025, 23.569], [0.531, 10.016, 11.682], [5.233, 6.562, 19.958], [1.768, 3.635, 13.343], [9.507, 4.183, 14.947], [4.193, 1.334, 19.196], [9.197, 2.481, 15.898], [10.937, 5.012, 17.26], [1.036, 4.402, 15.028], [6.352, 8.274, 21.734], [5.234, 6.524, 22.038], [3.828, 8.264, 21.553], [9.11, 3.032, 23.497], [9.491, 8.138, 19.203], [4.64, 8.123, 17.834], [2.514, 3.582, 19.318], [2.571, 8.273, 23.138], [2.569, 4.773, 23.145], [9.078, 4.778, 21.54], [8.039, 3.996, 17.156], [5.999, 3.571, 16.427], [9.078, 1.282, 21.54], [7.819, 1.278, 23.122], [9.966, 8.154, 17.339], [9.638, 1.339, 19.354], [9.11, 10.028, 23.49], [1.077, 4.944, 19.073], [4.414, 3.091, 17.68], [7.26, 10.837, 17.47], [3.826, 4.766, 21.561], [1.42, 10.026, 23.566], [5.235, 10.024, 22.031], [8.693, 0.563, 11.728], [2.571, 1.274, 23.14], [2.914, 4.378, 15.789], [1.106, 8.278, 21.744], [6.42, 7.391, 18.458], [6.671, 10.028, 23.552], [9.11, 6.532, 23.492], [5.409, 0.657, 17.785], [9.08, 8.276, 21.537], [10.167, 9.993, 19.873], [4.656, 2.485, 15.141], [6.349, 1.278, 21.737], [2.928, 2.299, 16.384], [4.188, 4.661, 19.248], [9.036, 6.14, 16.277], [2.953, 6.411, 13.904], [1.265, 9.825, 16.854], [5.284, 8.525, 14.65], [4.272, 6.648, 16.018], [5.678, 5.266, 17.843], [4.153, 4.213, 13.492], [7.745, 4.181, 19.479], [4.693, 0.379, 14.012], [5.775, 4.922, 15.018], [10.94, 6.37, 14.706], [4.572, 9.97, 19.942], [9.05, 1.507, 14.154], [6.829, 7.308, 16.402], [1.711, 1.929, 11.891], [0.866, 2.551, 15.977], [7.211, 1.918, 16.132], [7.772, 1.7, 19.063], [2.994, 10.183, 12.265], [5.378, 2.144, 10.434]]}, "run_times": ["melt and quench of 2 cells with the learned potential PET-MAD, 64 runs (164 atoms): 2,375 to 5,383 s each on 4 vCPUs (AMD EPYC, Intel Xeon).", "r²SCAN relaxation, 128 runs (164 atoms): 133 to 978 s each on 16 vCPUs (AMD EPYC, Intel Xeon).", "HSE06 single point, 4 runs (164 atoms): 462 to 799 s each on 16 vCPUs (AMD EPYC, Intel Xeon)."]}